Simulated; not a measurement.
{"series": "GaN with n Ca on cation sites and n Ti on cation sites, in a cell of 48 formula units, as a film at 0% strain", "what_changes": "the number n", "about": "These values are gathered from the members' own records, and the series may have further members that aren't given here. A pair of members is compared in the methods that have both. The methods disagree on it if two put it in opposite orders, each by more than any stated margin, and it's otherwise too close to tell if one is within that margin. Signs are counted likewise. A percentage is null where the mean size is within the margin. Agreement between methods doesn't show that they're right.", "quantities": [{"quantity": "the wurtzite phase's gap, in eV", "methods_and_checks": ["DFT, from structures that the learned potential PET-MAD proposed. Each semilocal functional has its own relaxations, and any other method is a single point on those of r²SCAN+rVV10. A film is a bulk cell, strained from its own composition's stress-free wurtzite phase. The gap counts a defect's level. The nearest checks against measurements follow. The HSE06 gap, against AlScN, AlBN, AlYN and ZnMgO films: 12% off on 13 values (mark 10%); the changes are 39% off; 7 of 8 go the right way. This missed our marks."], "members": [{"member": "n = 0 (Ga48N48)", "r²SCAN+rVV10": 2.37, "r²SCAN": 2.36, "PBEsol": 1.89, "LDA": 2.13, "HSE06": 3.26, "G₀W₀@r²SCAN": 3.6}, {"member": "n = 4 (Ga40Ca4Ti4N48)", "r²SCAN+rVV10": 2.03, "r²SCAN": 2.04, "PBEsol": 1.72, "LDA": 1.72, "HSE06": 2.98}, {"member": "n = 8 (Ga32Ca8Ti8N48)", "r²SCAN+rVV10": 1.74, "r²SCAN": 1.75, "PBEsol": 1.47, "LDA": 1.44, "HSE06": 2.61}], "agreement": {"margin": 0.03, "all methods": {"on_each_member's_sign": {"agree": 3, "disagree": 0}, "on_each_pair's_order": {"agree": 3, "disagree": 0}}, "r²SCAN against r²SCAN+rVV10": {"on_each_member's_sign": {"agree": 3, "disagree": 0}, "on_each_pair's_order": {"agree": 3, "disagree": 0}, "mean_difference": 0.00333, "mean_absolute_difference_as_percent_of_the_mean_size": 0.5, "mean_absolute_difference_in_changes_between_members_as_percent_of_their_mean_size": 3.2}, "PBEsol against r²SCAN+rVV10": {"on_each_member's_sign": {"agree": 3, "disagree": 0}, "on_each_pair's_order": {"agree": 3, "disagree": 0}, "mean_difference": -0.353, "mean_absolute_difference_as_percent_of_the_mean_size": 17.3, "mean_absolute_difference_in_changes_between_members_as_percent_of_their_mean_size": 33.3}, "LDA against r²SCAN+rVV10": {"on_each_member's_sign": {"agree": 3, "disagree": 0}, "on_each_pair's_order": {"agree": 3, "disagree": 0}, "mean_difference": -0.283, "mean_absolute_difference_as_percent_of_the_mean_size": 13.8, "mean_absolute_difference_in_changes_between_members_as_percent_of_their_mean_size": 11.1}, "HSE06 against r²SCAN+rVV10": {"on_each_member's_sign": {"agree": 3, "disagree": 0}, "on_each_pair's_order": {"agree": 3, "disagree": 0}, "mean_difference": 0.903, "mean_absolute_difference_as_percent_of_the_mean_size": 44.1, "mean_absolute_difference_in_changes_between_members_as_percent_of_their_mean_size": 12.7}}}, {"quantity": "the barrier to uniform reversal by the layered hexagonal structure, in meV per formula unit", "methods_and_checks": ["DFT, from structures that the learned potential PET-MAD proposed. Each semilocal functional has its own relaxations, and any other method is a single point on those of r²SCAN+rVV10. A film is a bulk cell, strained from its own composition's stress-free wurtzite phase. A barrier is its top over the starting state, so it leaves out the larger climb from any lower structure on the way. Barriers have no measured values. The nearest checks against measurements follow, for r²SCAN+rVV10. The steepest slope of a uniform reversal's energy against its polarisation, in stress-free cells, against alloy films' coercive fields: 4.0 times as large on 9 values (mark 50%). This missed our marks. In clamped AlScN it's 6 times. Films switch by nuclei and moving walls. That slope's relative changes, against those of coercive fields: the changes are 39% off; 12 of 14 go the right way. This met our marks."], "members": [{"member": "n = 0 (Ga48N48)", "r²SCAN+rVV10": 586.3, "r²SCAN": 577.3, "PBEsol": 559.0, "LDA": 587.4, "HSE06": 584.1, "RPA@r²SCAN": 597.7}, {"member": "n = 4 (Ga40Ca4Ti4N48)", "r²SCAN+rVV10": 457.4, "r²SCAN": 455.7, "PBEsol": 429.7, "LDA": 447.1, "HSE06": 465.2}, {"member": "n = 8 (Ga32Ca8Ti8N48)", "r²SCAN+rVV10": 380.1, "r²SCAN": 382.7, "PBEsol": 354.8, "LDA": 364.0, "HSE06": 394.0}], "agreement": {"margin": 2.0, "all methods": {"on_each_member's_sign": {"agree": 3, "disagree": 0}, "on_each_pair's_order": {"agree": 3, "disagree": 0}}, "r²SCAN against r²SCAN+rVV10": {"on_each_member's_sign": {"agree": 3, "disagree": 0}, "on_each_pair's_order": {"agree": 3, "disagree": 0}, "mean_difference": -2.7, "mean_absolute_difference_as_percent_of_the_mean_size": 0.9, "mean_absolute_difference_in_changes_between_members_as_percent_of_their_mean_size": 5.6}, "PBEsol against r²SCAN+rVV10": {"on_each_member's_sign": {"agree": 3, "disagree": 0}, "on_each_pair's_order": {"agree": 3, "disagree": 0}, "mean_difference": -26.8, "mean_absolute_difference_as_percent_of_the_mean_size": 5.6, "mean_absolute_difference_in_changes_between_members_as_percent_of_their_mean_size": 1.2}, "LDA against r²SCAN+rVV10": {"on_each_member's_sign": {"agree": 3, "disagree": 0}, "on_each_pair's_order": {"agree": 3, "disagree": 0}, "mean_difference": -8.43, "mean_absolute_difference_as_percent_of_the_mean_size": 1.9, "mean_absolute_difference_in_changes_between_members_as_percent_of_their_mean_size": 8.3}, "HSE06 against r²SCAN+rVV10": {"on_each_member's_sign": {"agree": 3, "disagree": 0}, "on_each_pair's_order": {"agree": 3, "disagree": 0}, "mean_difference": 6.5, "mean_absolute_difference_as_percent_of_the_mean_size": 1.7, "mean_absolute_difference_in_changes_between_members_as_percent_of_their_mean_size": 7.8}}}, {"quantity": "the barrier on the lowest free path found, in meV per formula unit", "methods_and_checks": ["DFT, from structures that the learned potential PET-MAD proposed. Each semilocal functional has its own relaxations, and any other method is a single point on those of r²SCAN+rVV10. A film is a bulk cell, strained from its own composition's stress-free wurtzite phase. A barrier is its top over the starting state, so it leaves out the larger climb from any lower structure on the way. On a free path the rows of atoms needn't reverse in step, so its barrier depends on the cell's size. The main method is r²SCAN+rVV10. The other methods have only the saddle that is highest in the main one. Barriers have no measured values. The nearest checks against measurements follow, for r²SCAN+rVV10. The steepest slope of a uniform reversal's energy against its polarisation, in stress-free cells, against alloy films' coercive fields: 4.0 times as large on 9 values (mark 50%). This missed our marks. In clamped AlScN it's 6 times. Films switch by nuclei and moving walls. That slope's relative changes, against those of coercive fields: the changes are 39% off; 12 of 14 go the right way. This met our marks."], "members": [{"member": "n = 0 (Ga48N48)", "r²SCAN+rVV10": 128.0, "r²SCAN": 121.4, "PBEsol": 120.1, "LDA": 128.4, "HSE06": 119.5}, {"member": "n = 4 (Ga40Ca4Ti4N48)", "r²SCAN+rVV10": 93.9, "r²SCAN": 88.9, "PBEsol": 87.1, "LDA": 93.1, "HSE06": 87.6}, {"member": "n = 8 (Ga32Ca8Ti8N48)", "r²SCAN+rVV10": 72.6, "r²SCAN": 69.8, "PBEsol": 66.8, "LDA": 71.2, "HSE06": 68.9}], "agreement": {"margin": 2.0, "all methods": {"on_each_member's_sign": {"agree": 3, "disagree": 0}, "on_each_pair's_order": {"agree": 3, "disagree": 0}}, "r²SCAN against r²SCAN+rVV10": {"on_each_member's_sign": {"agree": 3, "disagree": 0}, "on_each_pair's_order": {"agree": 3, "disagree": 0}, "mean_difference": -4.8, "mean_absolute_difference_as_percent_of_the_mean_size": 4.9, "mean_absolute_difference_in_changes_between_members_as_percent_of_their_mean_size": 6.9}, "PBEsol against r²SCAN+rVV10": {"on_each_member's_sign": {"agree": 3, "disagree": 0}, "on_each_pair's_order": {"agree": 3, "disagree": 0}, "mean_difference": -6.83, "mean_absolute_difference_as_percent_of_the_mean_size": 7.0, "mean_absolute_difference_in_changes_between_members_as_percent_of_their_mean_size": 3.8}, "LDA against r²SCAN+rVV10": {"on_each_member's_sign": {"agree": 3, "disagree": 0}, "on_each_pair's_order": {"agree": 3, "disagree": 0}, "mean_difference": -0.6, "mean_absolute_difference_as_percent_of_the_mean_size": 0.9, "mean_absolute_difference_in_changes_between_members_as_percent_of_their_mean_size": 3.2}, "HSE06 against r²SCAN+rVV10": {"on_each_member's_sign": {"agree": 3, "disagree": 0}, "on_each_pair's_order": {"agree": 3, "disagree": 0}, "mean_difference": -6.17, "mean_absolute_difference_as_percent_of_the_mean_size": 6.3, "mean_absolute_difference_in_changes_between_members_as_percent_of_their_mean_size": 8.7}}}, {"quantity": "the polarisation that reverses by the layered hexagonal structure, in μC/cm²", "methods_and_checks": ["DFT, from structures that the learned potential PET-MAD proposed. Each semilocal functional has its own relaxations, and any other method is a single point on those of r²SCAN+rVV10. A film is a bulk cell, strained from its own composition's stress-free wurtzite phase. The nearest checks against measurements follow, for r²SCAN+rVV10. The polarisation, against the remanent one of AlScN, AlBN, AlYN, AlGdN, GaScN and ZnMgO films: 7% off on 15 values (mark 10%); the changes are 37% off; 6 of 6 go the right way. This met our marks."], "members": [{"member": "n = 0 (Ga48N48)", "r²SCAN+rVV10": 134.2, "r²SCAN": 133.6, "PBEsol": 133.6, "LDA": 136.6}, {"member": "n = 4 (Ga40Ca4Ti4N48)", "r²SCAN+rVV10": 127.7, "r²SCAN": 127.2, "PBEsol": 127.4, "LDA": 129.9}, {"member": "n = 8 (Ga32Ca8Ti8N48)", "r²SCAN+rVV10": 120.4, "r²SCAN": 120.1, "PBEsol": 120.4, "LDA": 122.5}], "agreement": {"margin": 0.3, "all methods": {"on_each_member's_sign": {"agree": 3, "disagree": 0}, "on_each_pair's_order": {"agree": 3, "disagree": 0}}, "r²SCAN against r²SCAN+rVV10": {"on_each_member's_sign": {"agree": 3, "disagree": 0}, "on_each_pair's_order": {"agree": 3, "disagree": 0}, "mean_difference": -0.467, "mean_absolute_difference_as_percent_of_the_mean_size": 0.4, "mean_absolute_difference_in_changes_between_members_as_percent_of_their_mean_size": 2.2}, "PBEsol against r²SCAN+rVV10": {"on_each_member's_sign": {"agree": 3, "disagree": 0}, "on_each_pair's_order": {"agree": 3, "disagree": 0}, "mean_difference": -0.3, "mean_absolute_difference_as_percent_of_the_mean_size": 0.2, "mean_absolute_difference_in_changes_between_members_as_percent_of_their_mean_size": 4.3}, "LDA against r²SCAN+rVV10": {"on_each_member's_sign": {"agree": 3, "disagree": 0}, "on_each_pair's_order": {"agree": 3, "disagree": 0}, "mean_difference": 2.23, "mean_absolute_difference_as_percent_of_the_mean_size": 1.8, "mean_absolute_difference_in_changes_between_members_as_percent_of_their_mean_size": 2.2}}}]}